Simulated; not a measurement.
{"formula": "La6Rh2IrPt", "space_group": "R3", "property": "Bader charges", "method": {"name": "r²SCAN, with Bader's analysis of the density", "program": "our DFT code", "known_error": "In our tests on over 100 crystals, our DFT code's and VASP's mean charges of an element differed by 0.01 e in the median, and by about 0.3 e at most, in perchlorates, where our DFT code's match a calculation with all the electrons."}, "notes": ["A Bader charge is not an oxidation state: in a salt it's usually smaller, and in an alloy it also counts how the atoms share the space.", "Our own script averages the atoms' charges, and gives any maximum of the density on a bond between two like atoms of a non-metal or metalloid to those atoms.", "Electrons between the atoms, as in an electride, count as an atom's unless the density has a maximum there.", "The values leave out spin–orbit coupling."], "values": {"mean_charges_e": {"La": 1.21, "Rh": -1.72, "Ir": -2.0, "Pt": -1.81}, "mean_basin_volumes_Å3": {"La": 28.1, "Rh": 32.1, "Ir": 34.3, "Pt": 34.6}}, "structure": {"cell": {"a": 7.23, "c": 20.006}, "sites": [["La", "9b", -0.0003, 0.3382, 0], ["La", "9b", -0.0006, 0.6599, 0.8308], ["Rh", "3a", 0, 0, 0.0786], ["Rh", "3a", 0, 0, 0.5802], ["Ir", "3a", 0, 0, 0.4163], ["Pt", "3a", 0, 0, 0.9164]], "relaxed_in": "r²SCAN", "starting_structure": "a calculated one from the Alexandria database"}, "ground_state": {"method": "r²SCAN", "program": "our DFT code", "energy_above_hull_meV_per_atom": 34, "magnetic_order": "none"}, "run_times": {"this_property": ["Our DFT code, r²SCAN single point with Bader charges (10 atoms, 7×7×7 k-mesh): 25 s on 16 vCPUs (AMD EPYC)."]}}